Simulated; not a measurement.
{"formula": "K6V3Cl14", "space_group": "P3", "property": "magnetic ground state among collinear orders", "method": {"name": "r²SCAN+U+rVV10 (U = 1 eV on V)", "program": "dft", "known_error": "On oxides and halides with a U in our tests, it told rightly whether a magnet has a net moment or is an antiferromagnet in 158 of 184, missed measured ordered moments by 0.3 μB on average, and gave an order to 10 of 11 that really have none. Its competing phases and elements may have used any of our builds. Put on one zero, their energies agreed within 0.13 meV per atom in nine of ten, but about one magnetic run in fifty ended in another state."}, "notes": ["The moments are spins alone, and a site's is that within a sphere whose radius is about 0.4 of its atom's shortest bond.", "A label such as V1 counts that element's sites, in the structure's order.", "In our tests on five chlorides and bromides, the gap in r²SCAN with a U was up to 1.5 eV too narrow."], "caution": "Some of these results are doubtful; see the notes after them.", "structure": {"cell": {"a": 11.043, "c": 6.01}, "sites": [["K", "3d", 0.0159, 0.4589, 0], ["K", "3d", 0.3172, 0.2107, 0.4621], ["V", "1a", 0, 0, 0.0393], ["V", "1b", "1/3", "2/3", 0.5654], ["V", "1c", "2/3", "1/3", 0.7215], ["Cl", "1a", 0, 0, 0.6676], ["Cl", "1b", "1/3", "2/3", 0.1914], ["Cl", "3d", 0.0814, 0.217, 0.1713], ["Cl", "3d", 0.1991, 0.7512, 0.689], ["Cl", "3d", 0.4419, 0.2532, 0.9464], ["Cl", "3d", 0.5208, 0.1093, 0.4965]], "relaxed_in": "r²SCAN+U+rVV10 (U = 1 eV on V)", "starting_structure": "a calculated one from the Alexandria database"}, "values": {"magnetic_order": "ferromagnetic", "kind_of_order_is_decided_in_this_method": false, "net_moment_μB_per_formula_unit": 7.0, "magnetisation_T": 0.13, "site_moments_μB": {"V1": 1.67, "V2": 1.66, "V3": 2.54}, "list_of_orders": [{"order": "parallel spins", "energy_meV_per_magnetic_atom": 0}, {"order": "spins opposed in none of the V1–V1 pairs at 6.01 Å and all of the V2–V3 pairs at 6.44 Å", "energy_meV_per_magnetic_atom": 0.2}, {"order": "spins opposed in all of the V1–V1 pairs at 6.01 Å and all of the V2–V3 pairs at 6.44 Å", "energy_meV_per_magnetic_atom": 0.2}]}, "ground_state": {"method": "r²SCAN+U+rVV10", "program": "dft", "energy_above_hull_meV_per_atom": 73}, "notes_on_the_results": {"notes": ["By their coarse meshes of k-points, the list's energies can be several meV off.", "The lowest orders that were compared lie within 1 meV per magnetic atom of each other, so in this method the crystal would order only below about 10 K, if at all, unless other pairs of spins couple more strongly.", "The magnetic order is undecided, since the lowest states are too close to rank with confidence. One of them has a net moment of 3.0 μB per formula unit, and the values are for another.", "This is the lowest state found from 22 collinear starts. The list's distances and energies, per V, are from rougher runs with fewer k-points, on the structure relaxed from parallel spins. With the full k-points, and relaxed only where that promised a gain, the best other state lies 0.2 meV per V higher. The list leaves out further states, from +0.2 up.", "The electrons with a U may settle in several states, and this is the lowest that a search found in this cell."]}}